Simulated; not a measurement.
{"formula": "FeSe2O5", "space_group": "Pbcn", "property": "magnetic ground state among collinear orders", "method": {"name": "r²SCAN+U (U = 2.5 eV on Fe)", "program": "dft", "known_error": "On oxides and halides with a U in our tests, it told rightly whether a magnet has a net moment or is an antiferromagnet in 158 of 184, missed measured ordered moments by 0.3 μB on average, and gave an order to 10 of 11 that really have none. Its competing phases and elements may have used any of our builds. Put on one zero, their energies agreed within 0.13 meV per atom in nine of ten, but about one magnetic run in fifty ended in another state."}, "notes": ["The moments are spins alone, and a site's is that within a sphere whose radius is about 0.4 of its atom's shortest bond.", "A label such as O2 counts that element's sites, in the structure's order.", "In our tests on oxides, the gap in r²SCAN with a U missed measured ones by 0.5 eV on average, and was about as often too wide as too narrow."], "caution": "Some of these results are doubtful; see the notes after them.", "values": {"magnetic_order": "antiferromagnetic", "kind_of_order_is_decided_in_this_method": true, "net_moment_μB_per_formula_unit": 0.0, "site_moments_μB": {"Fe": [3.5, -3.5], "O2": [0.03, -0.03]}, "list_of_orders": [{"order": "the ground state's order (spins opposed in none of the Fe–Fe pairs at 3.34 Å, all at 6.12 Å and all at 6.27 Å)", "energy_meV_per_magnetic_atom": -3.2}, {"order": "spins opposed in half of the Fe–Fe pairs at 3.34 Å, half at 6.12 Å and all at 6.27 Å", "energy_meV_per_magnetic_atom": -2.5}, {"order": "spins opposed in none of the Fe–Fe pairs at 3.34 Å, half at 6.12 Å and half at 6.27 Å", "energy_meV_per_magnetic_atom": -1.9}, {"order": "spins opposed in half of the Fe–Fe pairs at 3.34 Å, half at 6.12 Å and half at 6.27 Å", "energy_meV_per_magnetic_atom": -1.5}, {"order": "spins opposed in all of the Fe–Fe pairs at 3.34 Å, none at 6.12 Å and all at 6.27 Å", "energy_meV_per_magnetic_atom": -1.4}, {"order": "parallel spins", "energy_meV_per_magnetic_atom": 0}]}, "structure": {"cell": {"a": 6.804, "b": 10.526, "c": 6.21}, "sites": [["Fe", "4c", 0, 0.0584, 0.25], ["Se", "8d", 0.1321, 0.3452, 0.0354], ["O", "4c", 0, 0.4301, 0.25], ["O", "8d", 0.1558, 0.0709, 0.5523], ["O", "8d", 0.1919, 0.2099, 0.1589]], "relaxed_in": "r²SCAN+U (U = 2.5 eV on Fe)", "starting_structure": "a calculated one from the Alexandria database"}, "ground_state": {"method": "r²SCAN+U", "program": "dft", "energy_above_hull_meV_per_atom": 32}, "notes_on_the_results": {"notes": ["By their coarse meshes of k-points, the list's energies can be several meV off.", "Spins are parallel out to 3.34 Å, and opposed in all of the Fe–Fe pairs at 6.12 Å and in none at 6.21 Å. The spins form alternating (100) layers, 3.4 Å apart.", "This is the lowest state found from 12 collinear starts. The list's distances and energies, per Fe, are from rougher runs with fewer k-points, on the structure relaxed from parallel spins. With the full k-points, and relaxed only where that promised a gain, this state lies 3.2 meV per Fe below parallel spins. Relaxing this order promised next to no gain, so its structure is the one to which the parallel start relaxed. The list leaves out further states, from −1.1 up.", "The electrons with a U may settle in several states, and this is the lowest that a search found in this cell."]}}